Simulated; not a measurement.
{"formula": "C14H14CdO8", "space_group": "P-1", "property": "spin–orbit splittings at the band edges", "method": {"name": "r²SCAN with spin–orbit coupling", "program": "dft", "known_error": "In our tests on 11 semiconductors with no atom heavier than tellurium, r²SCAN's split-off energies were typically 5% under the measured ones (in Carrier and Wei, arXiv:cond-mat/0403409), while its gaps are usually too narrow, and its spin splittings have had only one test against measurement (Sakano et al., arXiv:1205.3005)."}, "notes": ["The bands, and so the gap, were made self-consistent with spin–orbit coupling, with no atom moved.", "The crystal has an inversion, which with time reversal keeps every level twofold, so no band's spins are split.", "Coordinates of k are in the reciprocal axes of the conventional cell.", "The remaining notes are on the crystal's structure and ground state.", "The gap in r²SCAN+rVV10 is typically 20 to 30% too narrow, by our tests."], "values": {"r²SCAN_gap_without_the_coupling_eV": 3.19, "r²SCAN_gap_with_the_coupling_eV": 3.19, "valence_top_at": "near k = (0.19, 0.33, −0.46)", "conduction_bottom_at": "Γ", "valence_spin_splitting_meV": 0, "valence_spin_splitting_coefficient_α_eV_Å": 0, "conduction_spin_splitting_meV": 0, "conduction_spin_splitting_coefficient_α_eV_Å": 0}, "structure": {"cell": {"a": 6.884, "b": 8.092, "c": 12.956, "alpha": 90.99, "beta": 83.46, "gamma": 71}, "sites": [["Cd", "2i", 0.1218, 0.2712, 0.0175], ["H", "2i", 0.0569, 0.8345, 0.4541], ["H", "2i", 0.0811, 0.6733, 0.6142], ["H", "2i", 0.077, 0.4704, 0.2483], ["H", "2i", 0.1457, -0.0034, 0.8699], ["H", "2i", 0.136, 0.0419, 0.6929], ["H", "2i", 0.2107, -0.0008, 0.3385], ["H", "2i", 0.3088, 0.6737, 0.0585], ["H", "2i", 0.3827, -0.0317, 0.8863], ["H", "2i", 0.2618, 0.6692, 0.7817], ["H", "2i", 0.2215, 0.8387, 0.9964], ["H", "2i", 0.3102, 0.4688, 0.7091], ["H", "2i", 0.3062, 0.8151, 0.2468], ["H", "2i", 0.3713, 0.7706, 0.4276], ["H", "2i", 0.3842, 0.6315, 0.5936], ["C", "2i", 0.0703, 0.3382, 0.3903], ["C", "2i", 0.0931, 0.1789, 0.5523], ["C", "2i", 0.1565, 0.4167, 0.3139], ["C", "2i", 0.1762, 0.266, 0.4746], ["C", "2i", 0.1983, 0.1107, 0.6336], ["C", "2i", 0.232, 0.0642, 0.1806], ["C", "2i", 0.2884, 0.4449, 0.8703], ["C", "2i", 0.3122, 0.9459, 0.266], ["C", "2i", 0.3523, 0.5294, 0.7758], ["C", "2i", 0.3574, 0.4241, 0.3182], ["C", "2i", 0.3751, 0.2806, 0.481], ["C", "2i", 0.3938, 0.129, 0.6409], ["C", "2i", 0.4638, 0.3602, 0.4008], ["C", "2i", 0.4805, 0.2129, 0.5666], ["O", "2i", 0.0442, 0.1019, 0.1687], ["O", "2i", 0.093, 0.4719, 0.8891], ["O", "2i", 0.1838, 0.7451, 0.0316], ["O", "2i", 0.2372, 0.0087, 0.9196], ["O", "2i", 0.3545, 0.1222, 0.1239], ["O", "2i", 0.4143, 0.3491, 0.9235], ["O", "2i", 0.4326, 0.4973, 0.2353], ["O", "2i", 0.4827, 0.0587, 0.7254]], "relaxed_in": "r²SCAN+rVV10", "starting_structure": "a measured one from the Crystallography Open Database"}, "ground_state": {"method": "r²SCAN+rVV10", "program": "dft", "energy_above_hull_meV_per_atom": 173, "magnetic_order": "none"}, "notes_on_the_results": {"notes": ["Without the coupling, neither edge is a threefold level that lies clear of the other bands, so no split-off energy is given."]}, "run_times": {"this_property": ["r²SCAN single point, 2 runs (74 atoms): 14 s (18 k-points) and 32 s (72 k-points) on 16 vCPUs (AMD EPYC).", "r²SCAN single point with band energies, 3 runs (74 atoms, 18 k-points): from 14 s (bands at 15 k-points) to 42 s (bands at 95 k-points) on 16 vCPUs (AMD EPYC), summing to 77 s.", "r²SCAN+SOC single point with band energies (74 atoms, 18 k-points, with a search for the band edges over many further k-points): 49 s on 16 vCPUs (AMD EPYC).", "Together these used 46 vCPU-minutes."]}}